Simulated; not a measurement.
{"film": "amorphous In–Zn oxide (In:Zn = 1:1)", "defect": "none", "method": "Plane-wave PAW DFT in VASP 6.6.1, with the potentials In_d, Ga_d_GW, Zn, O and H, at 450 eV, in a periodic amorphous cell of about 72 metal atoms, made self-consistent at the one k-point (¼, ¼, ¼). Each run begins with a rough one in PBEsol, which in a charged cell gives a BRMIX warning, as it starts from neutral atoms. Every run is a single point at a structure that r²SCAN relaxed in our DFT code, in a cell that a learned potential had quenched. The O K edge is the absorption of X-rays by one O's 1s electron, in the dipole approximation, as the mean of three polarisations. The cell is made self-consistent, without spin, with a whole 1s electron or half of one taken from that O and from the cell, in the meta-GGA r²SCAN or LAK. With that density held, the empty levels are found at four special k-points. A line's energy is its level, plus the cost in total energy of the whole hole in the same functional, plus one constant for each method, which puts crystalline ZnO's highest peak at 537.6 eV, the median of seven published spectra, which span 1.1 eV. Lines are Gaussians, 1 eV wide at half height, and there are no vibrations or excitations of a second electron. Everything is for 528 to 548 eV. The edge is where the cross-section first reaches 0.25 Mb, the mean energy is weighted by it, and a peak is a maximum that stands out by 3% of the highest. An initial-state shift is the depth of r²SCAN's 1s level with no hole, less the mean in the perfect cell. The O were drawn at random. In, Ga and Zn count as bonded to O within 2.65, 2.35 and 2.5 Å, and to H within 2.45, 2.2 and 2.25, and H to O within 1.3.", "film's_making": "The film is modelled by 7 cubic, periodic and stoichiometric cells of 162 atoms, with no surface and no hydrogen of their own. A learned potential cooled each from a melt, at 10 K/ps from 1,900 to 700 K, at no pressure. 5 more of this film's cells were dropped for beginning to crystallise. r²SCAN relaxed the cells to zero pressure, though a cube keeps a shear stress of about 1 GPa, and aged them: it put a vacancy (neutral, and +2) or a proton at each O, or a hydride beside each metal atom, relaxed, undid that and relaxed again, and kept any form that was over 0.04 eV lower with no O–O or metal–metal bond. A wider search can still find lower ones. A sputtered or ALD film isn't made so, and its structure may differ.", "known_errors": "At three sites in r²SCAN with a whole hole, a 3×3×3 mesh in place of the four k-points changed the cross-section by 1% on average, and moved the edge and peaks by at most 0.1 eV, though a faint peak can come or go. No larger cell was tried, and no second code has repeated a spectrum.", "lab_check": "Six measured peaks of crystalline β-Ga₂O₃, In₂O₃ and Mg(OH)₂ were compared with our nearest ones. On the scale that we had fixed beforehand, from the highest peaks of ZnO and MgO, r²SCAN's with a whole hole were 1.0 eV off on average, or 30% of the peaks' spacing, which misses our bar of 15%. That matched different peaks of MgO, so after seeing the spectra we set the scale here on ZnO alone. On it the miss is 0.5 eV (15%) with a whole hole in either functional, which is no fresh test. Half a hole does as well on the oxides, but gives no separate first peak in the hydroxide. The heights weren't checked, and we found no measured spectrum of a film like these or of a defect.", "series": "O K edges: perfect cells of amorphous In–Zn oxide (In:Zn = 1:1)", "cell": {"name": "cell 7", "atoms": "In36 Zn36 O90", "side_Å": 12.81, "film's_density_g/cm³": 6.32}, "atoms": [{"O": "atom 156", "neighbours_(and_how_many_O_each_metal_has)": "Zn at 2.03 Å (4 O), Zn at 2.03 Å (4 O), In at 2.12 Å (5 O), In at 2.21 Å (5 O)", "initial-state_shift_in_r²SCAN_eV": 0.42, "cross-section_in_Mb_at_every_0.5_eV_from_528_eV": {"r²SCAN, whole hole": "0.00 0.00 0.00 0.00 0.01 0.04 0.12 0.32 0.64 0.74 0.64 0.64 0.73 0.82 0.85 0.76 0.66 0.61 0.71 0.83 0.84 0.83 0.75 0.67 0.58 0.48 0.41 0.35 0.32 0.34 0.38 0.39 0.37 0.36 0.36 0.35 0.35 0.35 0.35 0.33 0.31"}, "peaks_in_eV_(and_Mb)": {"r²SCAN, whole hole": "532.4 (0.74), 534.8 (0.85), 538.1 (0.84), 543.3 (0.39)", "r²SCAN, half a hole": "534.8 (0.93), 538.6 (1.00), 542.9 (0.48)", "LAK, whole hole": "532.3 (0.72), 534.7 (0.82), 537.6 (0.80), 543.4 (0.38)"}, "edge_eV": {"r²SCAN, whole hole": 531.37, "r²SCAN, half a hole": 531.21, "LAK, whole hole": 531.28}, "mean_energy_eV": {"r²SCAN, whole hole": 538.34, "r²SCAN, half a hole": 538.46, "LAK, whole hole": 538.31}}, {"O": "atom 102", "neighbours_(and_how_many_O_each_metal_has)": "Zn at 1.90 Å (4 O), Zn at 1.98 Å (4 O), Zn at 2.00 Å (4 O), In at 2.13 Å (5 O)", "initial-state_shift_in_r²SCAN_eV": -0.09, "cross-section_in_Mb_at_every_0.5_eV_from_528_eV": {"r²SCAN, whole hole": "0.00 0.00 0.00 0.00 0.00 0.01 0.04 0.10 0.18 0.31 0.50 0.65 0.74 0.83 0.93 0.92 0.92 0.92 0.90 1.00 1.04 0.93 0.73 0.58 0.51 0.44 0.40 0.39 0.42 0.44 0.43 0.42 0.38 0.34 0.31 0.31 0.32 0.33 0.35 0.38 0.37"}, "peaks_in_eV_(and_Mb)": {"r²SCAN, whole hole": "535.2 (0.94), 537.8 (1.05), 542.4 (0.44)", "r²SCAN, half a hole": "538.0 (1.29), 542.1 (0.56)", "LAK, whole hole": "535.1 (0.93), 537.8 (0.99), 542.4 (0.43)"}, "edge_eV": {"r²SCAN, whole hole": 532.3, "r²SCAN, half a hole": 532.11, "LAK, whole hole": 532.27}, "mean_energy_eV": {"r²SCAN, whole hole": 538.7, "r²SCAN, half a hole": 538.99, "LAK, whole hole": 538.66}}, {"O": "atom 136", "neighbours_(and_how_many_O_each_metal_has)": "Zn at 1.96 Å (4 O), Zn at 1.98 Å (4 O), In at 2.09 Å (5 O), In at 2.28 Å (6 O)", "initial-state_shift_in_r²SCAN_eV": 0.34, "cross-section_in_Mb_at_every_0.5_eV_from_528_eV": {"r²SCAN, whole hole": "0.00 0.00 0.00 0.00 0.00 0.01 0.05 0.13 0.29 0.50 0.70 0.85 0.86 0.81 0.76 0.74 0.73 0.79 0.95 0.96 0.88 0.85 0.74 0.59 0.49 0.43 0.42 0.43 0.43 0.43 0.43 0.44 0.40 0.34 0.30 0.27 0.26 0.26 0.30 0.32 0.31"}, "peaks_in_eV_(and_Mb)": {"r²SCAN, whole hole": "533.7 (0.87), 537.2 (0.98)", "r²SCAN, half a hole": "534.0 (0.86), 538.2 (1.12)", "LAK, whole hole": "533.7 (0.85), 537.2 (0.94), 543.3 (0.43)"}, "edge_eV": {"r²SCAN, whole hole": 531.9, "r²SCAN, half a hole": 531.64, "LAK, whole hole": 531.87}, "mean_energy_eV": {"r²SCAN, whole hole": 538.44, "r²SCAN, half a hole": 538.66, "LAK, whole hole": 538.4}}, {"O": "atom 135", "neighbours_(and_how_many_O_each_metal_has)": "In at 2.01 Å (4 O), In at 2.07 Å (6 O), In at 2.10 Å (6 O)", "initial-state_shift_in_r²SCAN_eV": -0.12, "cross-section_in_Mb_at_every_0.5_eV_from_528_eV": {"r²SCAN, whole hole": "0.00 0.00 0.00 0.00 0.01 0.04 0.13 0.30 0.46 0.60 0.75 0.87 0.87 0.78 0.77 0.68 0.62 0.65 0.67 0.65 0.62 0.68 0.72 0.64 0.58 0.53 0.48 0.44 0.42 0.40 0.34 0.32 0.36 0.37 0.33 0.29 0.26 0.26 0.27 0.29 0.32"}, "peaks_in_eV_(and_Mb)": {"r²SCAN, whole hole": "533.7 (0.89), 537.0 (0.67), 538.9 (0.72), 544.3 (0.37)", "r²SCAN, half a hole": "534.7 (0.94), 536.7 (0.80), 538.7 (0.90), 543.9 (0.45)", "LAK, whole hole": "533.8 (0.88), 537.0 (0.65), 538.9 (0.69), 544.3 (0.36)"}, "edge_eV": {"r²SCAN, whole hole": 531.36, "r²SCAN, half a hole": 531.27, "LAK, whole hole": 531.31}, "mean_energy_eV": {"r²SCAN, whole hole": 538.24, "r²SCAN, half a hole": 538.42, "LAK, whole hole": 538.21}}, {"O": "atom 140", "neighbours_(and_how_many_O_each_metal_has)": "Zn at 2.11 Å (4 O), In at 2.14 Å (6 O), In at 2.23 Å (5 O), In at 2.26 Å (5 O)", "initial-state_shift_in_r²SCAN_eV": 0.43, "cross-section_in_Mb_at_every_0.5_eV_from_528_eV": {"r²SCAN, whole hole": "0.00 0.00 0.00 0.00 0.00 0.03 0.10 0.30 0.67 1.01 1.05 0.92 0.93 0.87 0.72 0.56 0.55 0.60 0.62 0.67 0.69 0.66 0.60 0.52 0.43 0.35 0.30 0.28 0.27 0.29 0.34 0.39 0.40 0.43 0.45 0.44 0.44 0.45 0.44 0.39 0.37"}, "peaks_in_eV_(and_Mb)": {"r²SCAN, whole hole": "532.8 (1.07), 537.8 (0.69), 546.5 (0.45)", "r²SCAN, half a hole": "533.8 (1.09), 537.6 (0.84), 546.1 (0.51)", "LAK, whole hole": "532.7 (1.05), 537.7 (0.65), 544.9 (0.45)"}, "edge_eV": {"r²SCAN, whole hole": 531.41, "r²SCAN, half a hole": 531.2, "LAK, whole hole": 531.36}, "mean_energy_eV": {"r²SCAN, whole hole": 538.28, "r²SCAN, half a hole": 538.27, "LAK, whole hole": 538.24}}, {"O": "atom 124", "neighbours_(and_how_many_O_each_metal_has)": "Zn at 1.92 Å (4 O), In at 2.16 Å (6 O), In at 2.26 Å (5 O), In at 2.28 Å (6 O)", "initial-state_shift_in_r²SCAN_eV": -0.09, "cross-section_in_Mb_at_every_0.5_eV_from_528_eV": {"r²SCAN, whole hole": "0.00 0.00 0.00 0.00 0.01 0.03 0.07 0.18 0.39 0.69 0.99 1.18 1.13 0.88 0.64 0.53 0.48 0.54 0.60 0.59 0.59 0.59 0.59 0.63 0.66 0.61 0.56 0.52 0.49 0.44 0.37 0.34 0.35 0.38 0.40 0.37 0.33 0.32 0.33 0.34 0.34"}, "peaks_in_eV_(and_Mb)": {"r²SCAN, whole hole": "533.6 (1.20), 539.9 (0.66), 544.9 (0.40)", "r²SCAN, half a hole": "533.9 (1.31), 539.6 (0.80), 544.6 (0.48)", "LAK, whole hole": "533.6 (1.17), 539.9 (0.64), 544.9 (0.40)"}, "edge_eV": {"r²SCAN, whole hole": 531.7, "r²SCAN, half a hole": 531.51, "LAK, whole hole": 531.62}, "mean_energy_eV": {"r²SCAN, whole hole": 538.41, "r²SCAN, half a hole": 538.52, "LAK, whole hole": 538.38}}, {"O": "atom 142", "neighbours_(and_how_many_O_each_metal_has)": "Zn at 1.92 Å (4 O), Zn at 2.01 Å (4 O), In at 2.22 Å (5 O), In at 2.27 Å (6 O)", "initial-state_shift_in_r²SCAN_eV": -0.22, "cross-section_in_Mb_at_every_0.5_eV_from_528_eV": {"r²SCAN, whole hole": "0.00 0.00 0.00 0.00 0.01 0.04 0.11 0.24 0.37 0.50 0.65 0.76 0.83 0.83 0.75 0.76 0.88 0.98 1.00 0.92 0.78 0.63 0.56 0.51 0.47 0.50 0.53 0.50 0.44 0.38 0.34 0.34 0.34 0.32 0.30 0.30 0.30 0.30 0.31 0.32 0.32"}, "peaks_in_eV_(and_Mb)": {"r²SCAN, whole hole": "534.2 (0.85), 536.8 (1.01), 541.0 (0.53)", "r²SCAN, half a hole": "534.3 (0.82), 537.1 (1.24), 541.0 (0.66)", "LAK, whole hole": "534.2 (0.83), 536.8 (0.96), 541.1 (0.52)"}, "edge_eV": {"r²SCAN, whole hole": 531.55, "r²SCAN, half a hole": 531.26, "LAK, whole hole": 531.49}, "mean_energy_eV": {"r²SCAN, whole hole": 538.32, "r²SCAN, half a hole": 538.52, "LAK, whole hole": 538.29}}, {"O": "atom 153", "neighbours_(and_how_many_O_each_metal_has)": "Zn at 1.92 Å (4 O), In at 2.10 Å (5 O), In at 2.25 Å (7 O)", "initial-state_shift_in_r²SCAN_eV": -0.14, "cross-section_in_Mb_at_every_0.5_eV_from_528_eV": {"r²SCAN, whole hole": "0.00 0.00 0.00 0.01 0.05 0.15 0.33 0.60 0.89 1.03 0.91 0.72 0.56 0.47 0.45 0.51 0.60 0.64 0.60 0.58 0.55 0.53 0.52 0.47 0.45 0.48 0.55 0.61 0.56 0.47 0.41 0.39 0.40 0.39 0.38 0.38 0.41 0.45 0.46 0.44 0.40"}, "peaks_in_eV_(and_Mb)": {"r²SCAN, whole hole": "532.5 (1.03), 536.4 (0.64), 541.5 (0.61), 546.8 (0.46)", "r²SCAN, half a hole": "532.6 (1.13), 536.3 (0.73), 541.4 (0.70), 546.7 (0.53)", "LAK, whole hole": "532.3 (0.98), 536.3 (0.62), 541.6 (0.59), 546.8 (0.44)"}, "edge_eV": {"r²SCAN, whole hole": 530.81, "r²SCAN, half a hole": 530.62, "LAK, whole hole": 530.71}, "mean_energy_eV": {"r²SCAN, whole hole": 538.41, "r²SCAN, half a hole": 538.4, "LAK, whole hole": 538.39}}], "mean_spectrum_of_those_atoms": {"cross-section_in_Mb_at_every_0.5_eV_from_528_eV": {"r²SCAN, whole hole": "0.00 0.00 0.00 0.00 0.01 0.04 0.12 0.27 0.49 0.67 0.77 0.82 0.83 0.79 0.73 0.68 0.68 0.72 0.76 0.78 0.75 0.71 0.65 0.58 0.52 0.48 0.46 0.44 0.42 0.40 0.38 0.38 0.37 0.37 0.35 0.34 0.33 0.34 0.35 0.35 0.34", "r²SCAN, half a hole": "0.00 0.00 0.00 0.01 0.03 0.09 0.18 0.33 0.51 0.67 0.78 0.85 0.88 0.87 0.82 0.74 0.75 0.83 0.90 0.92 0.92 0.91 0.83 0.74 0.67 0.61 0.58 0.55 0.53 0.49 0.47 0.46 0.45 0.43 0.41 0.39 0.39 0.40 0.40 0.39 0.38", "LAK, whole hole": "0.00 0.00 0.00 0.00 0.02 0.05 0.14 0.30 0.50 0.66 0.76 0.81 0.82 0.77 0.71 0.66 0.67 0.69 0.73 0.74 0.71 0.68 0.62 0.55 0.50 0.46 0.44 0.43 0.41 0.39 0.38 0.37 0.37 0.36 0.35 0.33 0.33 0.33 0.34 0.34 0.33"}, "peaks_in_eV_(and_Mb)": {"r²SCAN, whole hole": "533.8 (0.84), 537.4 (0.78)", "r²SCAN, half a hole": "534.1 (0.88), 538.1 (0.92)", "LAK, whole hole": "533.8 (0.82), 537.3 (0.74)"}, "edge_eV": {"r²SCAN, whole hole": 531.45, "r²SCAN, half a hole": 531.26, "LAK, whole hole": 531.37}, "mean_energy_eV": {"r²SCAN, whole hole": 538.4, "r²SCAN, half a hole": 538.53, "LAK, whole hole": 538.36}}, "run_times": ["r²SCAN ground state, with core levels and field gradients, in VASP (162 atoms): 746 s on 16 vCPUs (AMD EPYC).", "r²SCAN single point with a core hole, and its absorption at that density, in VASP, 8 runs (162 atoms): 1,350 to 3,830 s each on 16 vCPUs (AMD EPYC, Intel Xeon).", "r²SCAN single point with half a core hole, and its absorption at that density, in VASP, 8 runs (162 atoms): 1,161 to 2,473 s each on 16 vCPUs (AMD EPYC, Intel Xeon).", "LAK single point with a core hole, and its absorption at that density, in VASP, 8 runs (162 atoms): 1,246 to 2,484 s each on 16 vCPUs (AMD EPYC, Intel Xeon).", "LAK ground state, with core levels and field gradients, in VASP (162 atoms): 999 s on 16 vCPUs (AMD EPYC)."]}